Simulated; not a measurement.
{"formula": "TiGa", "space_group": "P4/mmm", "property": "surface energy and work function", "of": {"face": "(0 0 1)", "terminations": ["Ti, with Ga at 1.97 Å beneath it as cut", "Ga, with Ti at 1.97 Å beneath it as cut"]}, "method": {"name": "r²SCAN on a slab", "program": "dft", "known_error": "In our r²SCAN tests, work functions were 0.2 eV too low on average and up to 0.7 (37 faces of 16 crystals), and five elements' mean surface energies within 21% of measurement; compounds' are untested."}, "notes": ["The surface stress is rough: in our test on one face of a metal, it went from 0.8 to 1.9 N/m with the mesh and the thickness.", "The cut breaks 51.2 Ti–Ga (2.79 Å) bonds per nm², for the two new faces together.", "The slab's two sides differ, so its energy and stress are their means, and any pair of numbers is in the order of the terminations.", "The slab is bare and stoichiometric. A learned potential (PET-OMat) chose its cut and starting positions, from which r²SCAN relaxed it, with its middle held. A reconstruction may have been missed, and no other thickness was tried."], "values": {"mean_surface_energy_J_per_m2": 2.4, "work_function_eV": [4.64, 4.18], "mean_tensile_surface_stress_averaged_over_directions_N_per_m": 0.7, "outer_atoms_move_out_from_slab_middle_A": [{"Ti": -0.07}, {"Ga": -0.11}]}, "structure": {"cell": {"a": 2.795, "c": 3.95}, "sites": [["Ti", "1a", 0, 0, 0], ["Ga", "1d", 0.5, 0.5, 0.5]], "relaxed_in": "r²SCAN", "starting_structure": "a calculated one from the Materials Project", "slab": {"atoms": 8, "thickness_A": 15.8, "surface_cell": {"a": 2.8, "b": 2.8, "gamma": 90.0}}}, "ground_state": {"method": "r²SCAN", "program": "dft", "energy_above_hull_meV_per_atom": 0, "magnetic_order": "none"}, "run_times": {"this_property": ["The learned potential PET-OMat, first guess at the structure, which DFT may not use (2 atoms): 16 s on 4 vCPUs (AMD EPYC).", "The learned potential PET-OMat, screening and relaxations of candidate slabs, 3 runs (at most 112 atoms): from 20 s (1 face) to 50 s (12 faces) on 16 vCPUs (AMD EPYC), summing to 91 s.", "r²SCAN relaxation in a fixed cell, 2 runs (cell with vacuum): 22 s (8 atoms, 169 k-points, 5 steps) and 29 s (16 atoms, 100 k-points, 4 steps) on 4 vCPUs (AMD EPYC).", "r²SCAN relaxation in a fixed cell (14 atoms, 104 k-points, cell with vacuum, 4 steps): 11 s on 16 vCPUs (AMD EPYC).", "r²SCAN single point, 6 runs: from 10 s (2 atoms, 6,800 k-points) to 67 s (14 atoms, 240 k-points, cell with vacuum) on 4 vCPUs, summing to 2.8 min.", "Together these used 43 vCPU-minutes.", "These runs were for 3 cuts of its faces together."]}}